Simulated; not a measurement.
{"formula": "LaCoGeSi2", "space_group": "I4mm", "property": "electric field gradients and quadrupole couplings", "method": {"name": "r²SCAN", "program": "dft", "known_error": "In our tests on 74 crystals, 83 quadrupole couplings of various elements lay typically 10% from the measured ones, and within 25% four times in five, though small ones can be far off."}, "notes": ["The gradients are for atoms at rest. Vzz is the tensor's principal value of largest size. A coupling is the size of eQVzz/h, for the isotope's tabulated quadrupole moment Q (Stone, IAEA, INDC(NDS)-0833, 2021).", "The remaining notes are on the crystal's structure and ground state.", "r²SCAN puts the magnetic metals Cr, Fe and Co too low in energy beside many of their compounds, so one that has been made can seem unstable, most of all where that element is among its competing phases."], "caution": "Some of these results are doubtful; see the notes after them.", "values": {"sites": {"La": {"Vzz_1e21_V_per_m2": 1.2, "asymmetry": 0.0, "isotope": "139La", "quadrupole_coupling_size_MHz": 5.97, "highest_NQR_line_MHz": 1.28}, "Co": {"Vzz_1e21_V_per_m2": -1.85, "asymmetry": 0.0, "Vzz_axis": "along c (towards a neighbouring Ge)", "isotope": "59Co", "quadrupole_coupling_size_MHz": 18.8, "highest_NQR_line_MHz": 4.02}, "Ge": {"Vzz_1e21_V_per_m2": -5.97, "asymmetry": 0.0, "isotope": "73Ge", "quadrupole_coupling_size_MHz": 28.3, "highest_NQR_line_MHz": 4.71}, "Si": {"Vzz_1e21_V_per_m2": 6.38, "asymmetry": 0.37}}}, "structure": {"cell": {"a": 4.207, "c": 9.795}, "sites": [["La", "2a", 0, 0, 0], ["Co", "2a", 0, 0, 0.334], ["Ge", "2a", 0, 0, 0.5742], ["Si", "4b", 0, 0.5, 0.244]], "relaxed_in": "r²SCAN", "starting_structure": "a calculated one from the Open Quantum Materials Database"}, "ground_state": {"method": "r²SCAN", "program": "dft", "energy_above_hull_meV_per_atom": 44, "magnetic_order": "none"}, "notes_on_the_results": {"notes": ["By Löwdin's projections, Co's d orbitals hold 8.05 electrons, and dxy + dx²−y² − (dxz + dyz)/2 − dz² is −0.08, with z along the axis of Vzz. These counts move charge from anions to cations, so they compare only between sites with like neighbours, and to about 0.03 electron. A positive imbalance makes Vzz more positive, but uneven p orbitals, which aren't counted, often outweigh it.", "At La, Ge and Si, a coarser mesh of k-points may change the gradient by up to a quarter, or by 0.04 × 10²¹ V/m² where it is small."]}, "run_times": {"this_property": ["r²SCAN single point with electric field gradients, 2 runs (5 atoms): 28 s (2,025 k-points) and 53 s (4,800 k-points) on 4 vCPUs (AMD EPYC).", "r²SCAN single point (5 atoms, 1,125 k-points): 13 s on 4 vCPUs (AMD EPYC).", "Together these used 6.3 vCPU-minutes."]}}